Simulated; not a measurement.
{"formula": "BaCuSi4O10", "space_group": "P4/ncc", "property": "orbital make-up of the electronic states", "method": {"name": "r²SCAN+U (U = 3 eV on Cu), with Löwdin's projections of the states", "program": "our DFT code", "known_error": "In our tests on eleven compounds of Cr to Ni, VASP's U, which acts on other orbitals than our DFT code's, gave the d states 1 to 9 points more of the valence edge, in one made the lowest empty state another band's, and moved the d states' centre up by up to 0.4 eV and the anion's p down by up to 0.6 in the five where those were compared, while another choice of orbitals often changes a share by 10 to 60% of itself."}, "notes": ["Our DFT code projects the states on free atoms' orbitals, made orthogonal by Löwdin's method, and our own script averages over energy, so counts and shares are approximate.", "A shell's centre is the mean energy of the middle 80% of its filled states, over all its element's atoms, and its marks are the means around their 10% and 90% points. Its count includes its share of the bonds, so a formally empty shell has one too.", "What a shell has below the lowest energy that is counted, as in the 2s bands of N, O and F, is left out, so its count can be short.", "Energies are from the valence-band top, and states are counted down to −12 eV, or −17 for Ba 5p. A shell may have gaps between its marks, so its centre is a mean and needn't be a level. Weight in a distant band can pull a mark far out, and the centre too.", "The U lowers the filled states of the shell that it acts on and raises the empty ones, so these figures depend on its size.", "The shares of the highest filled and the lowest empty state are means over any states that are degenerate with them. Those within 0.3 eV can differ, since a flatter band nearby can outweigh that state.", "The rest of the states lies in shells that aren't named, such as most elements' outer s, or in no orbital, as between the atoms. Most metals' empty p shells aren't projected on, so their neighbours' counts and shares take in part of that weight.", "The empty d shell of Ba is projected on for the shares, and not for the counts.", "The d shell of Ba is wide enough to take in part of the neighbours' states, so its weight in the filled states can be too high.", "These states are calculated without spin–orbit coupling, which would split Ba 5p.", "The remaining notes are on the crystal's structure and ground state.", "In our tests on ten oxides and oxychlorides of divalent Cu, the gap in r²SCAN with a U missed measured ones by 0.4 eV on average, and was from 1.0 too narrow to 0.4 too wide.", "r²SCAN+U can choose the wrong magnetic order, or give one to a crystal that really has none."], "caution": "The crystal's structure or ground state is in some doubt; see the notes after the results.", "structure": {"origin_choice": 2, "cell": {"a": 7.459, "c": 16.273}, "sites": [["Ba", "4b", 0.75, 0.25, 0], ["Cu", "4c", 0.25, 0.25, 0.0952], ["Si", "16g", 0.0161, 0.0631, 0.3456], ["O", "8f", 0.527, 0.473, 0.25], ["O", "16g", 0.0008, 0.2218, 0.8637], ["O", "16g", 0.028, 0.1175, 0.091]], "relaxed_in": "r²SCAN+U (U = 3 eV on Cu)", "starting_structure": "a measured one from the Crystallography Open Database"}, "values": {"filled_shells": {"Ba 5p": {"electrons_per_atom": 5.9, "centre_eV": -10.48, "lower_mark_eV": -10.5, "upper_mark_eV": -9.4}, "Cu 3d": {"electrons_per_atom": 9.2, "centre_eV": -3.08, "lower_mark_eV": -5.1, "upper_mark_eV": -1.3}, "Si 3p": {"electrons_per_atom": 0.9, "centre_eV": -5.38, "lower_mark_eV": -8.2, "upper_mark_eV": -2.2}, "O 2p": {"electrons_per_atom": 5.2, "centre_eV": -3.37, "lower_mark_eV": -7.6, "upper_mark_eV": -1.0}}, "shares_within_0.3_eV_of_the_valence_band_top_percent": {"O 2p": 69, "Cu 3d": 22, "Si 3p": 2, "Ba 5d": 1, "the rest": 6}, "shares_within_0.3_eV_of_the_conduction_band_bottom_percent": {"Cu 3d": 68, "O 2p": 23, "Si 3p": 2, "Ba 5d": 1, "the rest": 7}, "shares_of_the_highest_filled_state_percent": {"O 2p": 69, "Cu 3d": 22, "Si 3p": 3, "the rest": 5}, "shares_of_the_lowest_empty_state_percent": {"Cu 3d": 68, "O 2p": 22, "Si 3p": 1, "Ba 5d": 1, "the rest": 8}, "other_spins_edge_below_the_valence_band_top_eV": 0.57, "other_spins_edge_above_the_conduction_band_bottom_eV": 1.69, "top_and_bottom_have_opposite_spins": true}, "ground_state": {"method": "r²SCAN+U", "program": "our DFT code", "energy_above_hull_meV_per_atom": 3, "magnetic_order": "ferromagnetic", "kind_of_order_is_decided_in_this_method": false}, "notes_on_the_results": {"notes": ["The highest energy at which Ba 5p holds most of the states is −10.39 eV, and the next band begins 0.35 eV above that.", "The remaining notes are on the crystal's structure and ground state.", "The magnetic order is undecided, since the lowest states are too close to rank with confidence.", "The electrons with a U may settle in several states, and this is the lowest that a search found in this cell."]}, "run_times": {"this_property": ["Our DFT code, r²SCAN+U single point with density of states, 2 runs (64 atoms, 48 k-points, 256-point k-mesh for the density of states, spin-polarised): 8.0 to 15 min each on 16 vCPUs (AMD EPYC).", "Of these, the runs added for the analysis of the shells (methods run: r²SCAN+U) used 3.9 vCPU-hours.", "Of these, the runs added for the analysis of the band edges (methods run: r²SCAN+U) used 2.1 vCPU-hours.", "A calculation may also rest on runs that weren't added for it."]}}